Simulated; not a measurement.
{"formula": "CaSc3In4", "space_group": "R-3m", "property": "optical response and colour of a metal", "method": {"name": "r²SCAN", "program": "dft", "known_error": "In our tests on 21 metals, its reflectance near 633 nm missed the measured one by 4 percentage points in the median, but by 19 to 28 in copper, TiN and AuAl₂, and in an earlier test by 38 in VN."}, "notes": ["The spectrum is that of independent particles, without local fields or spin–orbit coupling. The free electrons' damping isn't calculated, but taken as 0.1 eV. The transitions between bands are smeared by 0.1 eV, and their lifetimes, which would smooth peaks and dips, are left out.", "A reflectance is a flat surface's at normal incidence, and the colour is that of its mirror reflection in daylight. They and ε are means over polarisations. The film is free-standing and has that mean ε, and the sunlight is AM1.5G. The sphere is far smaller than the wavelength, and a value for a range is a mean over photon energy. The dip is the lowest clear local minimum from 390 to 750 nm, and its place is only rough.", "The lowest plasmon is taken as the first energy at which ε₁ rises through zero with an ε₂ under 2, or under 5 if that zero is sharp. The strongest peak of energy loss can lie far higher. Over 8 eV ε₁ often grazes zero, so the plasmon can be many eV wide, and another zero could have counted. Its energy hasn't been tested against measurement."], "values": {"unscreened_plasma_energy_of_free_electrons_eV": 3.39, "polarisation_of_plasmon_and_onset": "none, as they are those of the mean ε", "lowest_plasmon_eV": 12.28, "interband_onset_eV": null, "reflectance_percent": {"450 nm": 55, "550 nm": 54, "633 nm": 53, "650 nm": 54}, "permittivity_at_633_nm": {"ε1": 0.74, "ε2": 20}, "dip_in_reflectance": {"wavelength_nm": 600, "reflectance_percent": 52}, "interband_ε2": {"0.5 eV": 20, "0.75 eV": 33, "1 eV": 34, "1.25 eV": 33, "1.5 eV": 25, "2 eV": 20, "3 eV": 13, "5 eV": 7.3}, "colour_CIELAB": {"L*": 79, "a*": -2, "b*": -1, "C*": 2}, "sunlight_absorbed_by_an_opaque_piece_percent": 43, "daylight_through_a_10_nm_film_percent": 21, "width_of_hyperbolic_range_eV": 0.0, "absorption_of_a_small_sphere_in_water_um2_per_um3": {"400 to 700 nm": 15, "700 to 1350 nm": 5.0}, "mean_interband_ε2_from_800_to_2500_nm": 30}, "structure": {"cell": {"a": 5.112, "c": 25.058}, "sites": [["Ca", "3a", 0, 0, 0], ["Sc", "3b", 0, 0, 0.5], ["Sc", "6c", 0, 0, 0.2498], ["In", "6c", 0, 0, 0.1271], ["In", "6c", 0, 0, 0.3772]], "relaxed_in": "r²SCAN", "starting_structure": "a calculated one from the Alexandria database"}, "ground_state": {"method": "r²SCAN", "program": "dft", "energy_above_hull_meV_per_atom": 76, "magnetic_order": "none"}, "notes_on_the_results": {"notes": ["The free electrons' plasma energy is 3.39 eV (3.4 across c and 3.5 along c). The mean ε₁ first rises through zero at 0.59 eV, but with an ε₂ of 27 that is too damped to count as a plasmon. The lowest zero that is sharp, or has little loss, is the plasmon at 12.28 eV.", "Up to 8 eV, the mean ε₂ of the transitions between bands has a local peak of 36 at 0.9 eV. It is already over 1 at 0.3 eV, the lowest energy that is looked at, so no onset is given. A clear window, in which it stays under 1 just above the plasmon, is looked for only where the plasmon lies under 5 eV.", "The absorption of a small sphere of it in water has no strong, clear peak between 0.5 and 5 eV, but rises to 73 μm² per μm³ by 5 eV. The sphere's plasmon needs ε₁ near −3.5 and a small ε₂.", "From 1.34 eV to 1.72 eV, ε₁ is negative for one polarisation and positive for another, and that is the widest of several such stretches. But to count as hyperbolic it has to be larger in size than ε₂ in both, and no such range is 0.05 eV wide. Within that stretch it comes nearest at 1.67 eV, where ε is 0.42 + 23i across c and −0.46 + 22i along c."]}, "run_times": {"this_property": ["r²SCAN single point with independent-particle optics (8 atoms, 392 k-points, 123 bands, k·p interpolation between the k-points): 1.8 min on 4 vCPUs (AMD EPYC)."]}}